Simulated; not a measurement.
{"formula": "CaY4Au5", "space_group": "P4/mmm", "property": "plasma frequency and Fermi velocity", "method": {"name": "r²SCAN", "program": "The DFT code and BoltzTraP2 26.3.1", "known_error": "In our tests on 28 metals, its plasma frequencies missed the measured ones by 13% in the median and were mostly too high, most of all in the magnets Fe and FeSn, at 1.7 and 2.6 times the measured."}, "notes": ["BoltzTraP2 interpolated the bands from 1444 irreducible k-points. The sums over the Fermi surface are at 300 K, without spin–orbit coupling. The plasma frequency is Drude's, unscreened. All electrons are taken to have one mean free path λ, which isn't calculated. Correlations that make electrons heavier are left out."], "structure": {"cell": {"a": 3.585, "c": 18.053}, "sites": [["Ca", "1a", 0, 0, 0], ["Y", "2g", 0, 0, 0.2008], ["Y", "2g", 0, 0, 0.4007], ["Au", "1d", 0.5, 0.5, 0.5], ["Au", "2h", 0.5, 0.5, 0.1093], ["Au", "2h", 0.5, 0.5, 0.3012]], "relaxed_in": "r²SCAN", "starting_structure": "a calculated one from the Alexandria database"}, "values": {"plasma_frequency_eV": 4.85, "rms_fermi_velocity_1e5_m_per_s": 6.24, "resistivity_times_mean_free_path_1e-16_ohm_m2": 13.8, "lowest_plasma_frequency_eV": 4.16, "highest_plasma_frequency_eV": 5.16, "resistivity_times_mean_free_path_along_best_axis_1e-16_ohm_m2": 12.2, "resistivity_times_mean_free_path_along_worst_axis_1e-16_ohm_m2": 18.5}, "ground_state": {"method": "r²SCAN", "program": "dft", "energy_above_hull_meV_per_atom": 37, "magnetic_order": "none"}, "notes_on_the_results": {"notes": ["The plasma frequency is 5.16 eV in the ab plane and 4.16 along c, with a root mean square of 4.85. On their own k-mesh, these sums have 0.54 states per eV and atom at the Fermi level.", "The resistivity times λ is 12.2 × 10⁻¹⁶ Ω m² in the ab plane and 18.5 along c, with a harmonic mean of 13.8."]}, "run_times": {"this_property": ["r²SCAN single point with band energies (10 atoms, 256 k-points, bands at 45 k-points): 27 s on 4 vCPUs (AMD EPYC).", "r²SCAN single point with band energies, 9 runs (10 atoms, 256 k-points): from 14 s (bands at 108 k-points) to 31 s (bands at 320 k-points) on 16 vCPUs, summing to 3.7 min.", "BoltzTraP2, band interpolation and Boltzmann transport, 5 runs (10 atoms, 10 bands): from 10 s (255 irreducible k-points) to 22 s (1,444 irreducible k-points) on 4 vCPUs (AMD EPYC), summing to 69 s.", "Together these used 66 vCPU-minutes."]}}